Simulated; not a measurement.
{"formula": "LaI3", "space_group": "Cmcm", "property": "surface energy and band edges", "of": {"face": "(0 1 0)", "termination": "I, with 2 I at 0.91 Å beneath it as cut"}, "method": {"name": "r²SCAN+rVV10 on a slab, with HSE06 for the band edges that are marked so", "program": "dft", "known_error": "In our tests on ten faces, ionisation energies were on average 0.4 eV off in HSE06 and 0.8 in r²SCAN, and up to 1.1 and 1.7 too low (MgO), and seven faces' affinities 0.3 and 0.4 eV off on average, and up to 0.9 and 1.2; the surface energy is untested."}, "notes": ["Layers, chains or molecules can stay where the learned potential left them, with forces under the limit, so the outer atoms' moves are unsure.", "The cut breaks no bond between nearest neighbours.", "The slab is bare and stoichiometric. A learned potential (PET-OMat) chose its cut and starting positions, from which r²SCAN+rVV10 relaxed it, with its middle held. A reconstruction may have been missed.", "The remaining notes are on the crystal's structure and ground state.", "The gap of a halide in r²SCAN+rVV10 is typically 25 to 35% too narrow, by our tests.", "With spin–orbit coupling a gap in r²SCAN+rVV10 is usually too narrow, so it needn't be nearer the real one than the gap without."], "structure": {"cell": {"a": 4.43, "b": 14.004, "c": 10.072}, "sites": [["La", "4c", 0, 0.243, 0.25], ["I", "4c", 0, 0.5789, 0.25], ["I", "8f", 0, 0.144, 0.5645]], "relaxed_in": "r²SCAN+rVV10", "starting_structure": "a calculated one from the Materials Project", "slab": {"atoms": 24, "thickness_A": 21.0, "surface_cell": {"a": 4.43, "b": 10.07, "gamma": 90.0}}}, "values": {"surface_energy_J_per_m2": 0.12, "cleavage_energy_meV_per_A2": 15.3, "ionisation_energy_eV": 6.17, "electron_affinity_eV": 4.01, "ionisation_energy_hse06_eV": 6.48, "electron_affinity_hse06_eV": 3.83, "gap_at_face_eV": 2.16, "tensile_surface_stress_averaged_over_directions_N_per_m": 0.0, "outer_atoms_move_out_from_slab_middle_A": {"I": 0.01}}, "ground_state": {"method": "r²SCAN+rVV10", "program": "dft", "energy_above_hull_meV_per_atom": 0, "magnetic_order": "none"}, "notes_on_the_results": {"notes": ["The values leave out spin–orbit coupling, which takes the crystal's gap from 2.16 to 1.94 eV, and can move both band edges."]}, "run_times": {"this_property": ["The learned potential PET-OMat, first guess at the structure, which DFT may not use (8 atoms): 10 s on 4 vCPUs (AMD EPYC).", "The learned potential PET-OMat, screening and relaxations of candidate slabs, 3 runs (at most 128 atoms): from 30 s (1 face) to 2.9 min (13 faces) on 16 vCPUs (AMD EPYC), summing to 4.7 min.", "r²SCAN+rVV10 relaxation in a fixed cell, 6 runs (cell with vacuum): from 12 s (16 atoms, 16 k-points, 4 steps) to 35 s (32 atoms, 8 k-points, 4 steps) on 16 vCPUs (AMD EPYC), summing to 2.0 min.", "r²SCAN+rVV10 single point, 9 runs: from 7 s (8 atoms, 45 k-points) to 35 s (24 atoms, 10 k-points, cell with vacuum) on 4 vCPUs (AMD EPYC), summing to 2.7 min.", "r²SCAN+rVV10 single point, 3 runs (cell with vacuum): from 12 s (24 atoms, 15 k-points) to 35 s (32 atoms, 10 k-points) on 16 vCPUs, summing to 67 s.", "r²SCAN+rVV10 single point with band energies, 3 runs (cell with vacuum): from 29 s (24 atoms, 15 k-points, bands at 32 k-points) to 56 s (32 atoms, 10 k-points, bands at 24 k-points) on 16 vCPUs (AMD EPYC), summing to 2.0 min.", "r²SCAN+rVV10 single point with band energies, 2 runs (8 atoms, bands at 1 k-point): 7 s (45 k-points) and 7 s (24 k-points) on 4 vCPUs (AMD EPYC).", "HSE06 single point with band energies (8 atoms, 45 k-points, bands at 1 k-point): 27 s on 16 vCPUs (AMD EPYC).", "HSE06 single point, 3 runs (cell with vacuum): from 30 s (16 atoms, 6 k-points) to 45 s (24 atoms, 3 k-points) on 16 vCPUs (AMD EPYC), summing to 1.9 min.", "Together these used 3.4 vCPU-hours.", "These runs were for 3 cuts of its faces together."]}}